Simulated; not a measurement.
{"property": "core-level binding energies and their shifts (XPS)", "surface": "hydroxylated bixbyite In₂O₃(111), with 3.4 bridging OH per nm²", "species": "What this step leaves on the surface.", "step": "Surface group's replacement, on hydroxylated bixbyite In₂O₃(111), with 3.4 bridging OH per nm²: AcOH replaces a surface OH with OAc, releasing H₂O", "equation": "OH* + AcOH → OAc* + H₂O", "notation": "A star marks what is bound to the surface.", "molecules": ["AcOH, acetic acid", "H₂O, water"], "structure_from": "r²SCAN+rVV10 in our DFT code relaxed it, after a search with a learned potential. In that functional the step's energy is -0.94 eV, where a negative one is downhill. That doesn't show that the step occurs, and the product may have lower forms.", "series": ["Core levels after a step on several surfaces: AcOH replaces a surface OH with OAc, releasing H₂O, changing the surface", "Core levels after a step on hydroxylated bixbyite In₂O₃(111), with 3.4 bridging OH per nm²: HY replaces a surface OH with Y, releasing H₂O, changing the molecule HY"], "slab": "The slab was cut from the bulk crystal, with 3 trilayers, of which the lowest is held. Water was split on it, at places that were sought with the learned potential PET-MAD and ranked in r²SCAN+rVV10. Its back has the same ending, which is held too. Here its cell has 79 O, 48 In, 14 H and 2 C in all, on 1.78 nm², which makes 0.56 of the added species per nm².", "definition": "A binding energy is the energy that takes one electron out of that atom's core shell, with the other electrons relaxed and the nuclei held, as in the main line of an X-ray photoelectron spectrum (XPS). It counts from the clean face's vacuum level, with the substrate's own lines held where they are on the clean face, as spectra are aligned in practice. A measured spectrum counts from the sample's Fermi level, and so lies several eV lower, so it's the distances between the lines here, the substrate's included, that compare with one. A shift is this line less the other, so that a positive one is a higher binding energy. Its initial-state part is the change in the depth of the shell's Kohn–Sham level without a hole, and its final-state part is the rest, which is negative where the hole is better screened. Satellites, multiplets and vibrations are left out.", "method": "Plane-wave PAW DFT in VASP 6.6.1, in r²SCAN, HSE06 and PBEsol, all on that one structure, with a cutoff of 450 eV, real-space projectors, Gaussian smearing of 0.05 eV, the Γ point, and the Coulomb kernel cut off across the vacuum. The PAW files are O, In_d, H and C. Each energy is the difference of two self-consistent total energies, with and without the hole (ΔSCF). The hole is spherical and has no spin, and the rest of the core is frozen. The runs have no spin. The electron leaves the slab. Our own classical correction turns the thin slab, with a hole in every cell, into a thick solid with one hole. It treats the hole as a charge in a layered dielectric (after Komsa and Pasquarello, Phys. Rev. Lett. 110, 095505, 2013), whose permittivity is the slab's own answer to a field in r²SCAN. With a hole the bands' fillings are held, with few or no empty bands, so VASP's warnings of too few bands and of their order are expected. The energy is minimised until a step gains under 3 meV, or for at most 16 steps (twice, if those still gain over 30), in PBEsol from the ground state's orbitals, and then in each other functional from the last one's. That aims at the state which grows out of the ground state, though where the hole pulls an empty level down, electrons can drift into it. Charges are Bader's, from critic2, and count the hole's own. They're only a rough guide to a shift, since a hole makes its atom's basin swell, and the border between two atoms of one element moves easily. So a species' gain of Bader electrons overstates what the hole draws from the slab, most of all where its atom is bonded to the surface. A bond here is a distance within about 0.4 Å of the sum of two covalent radii.", "scale": "The calculation gives only differences, so each functional is made to match one measured line of each element, which no shift depends on: O 1s at 539.9 eV in H2O gas (as given by Ozaki et al., 2016); C 1s at 290.84 eV in CH4 gas (as given by Wang and Chong, 2025); In 3d5/2 at 443.9 eV from the Fermi level in indium (as given by the X-Ray Data Booklet), with HSE06 made to match r²SCAN on InMe3 gas instead. ", "known_errors": "Our lab check was on OH, water and small molecules on oxides, half of them on TiO₂. r²SCAN missed 14 measured shifts between two lines of one element in one sample by 0.30 eV on average, or 11% of their mean size (HSE06 by 0.31 eV and PBEsol by 0.29 eV), and by 1.1 at most, and had the right sign in 14 of the 14 of 0.2 eV or more. It missed 4 distances between lines of unlike elements by 0.34 eV on average, or 0.16% (HSE06 by 0.26 eV and PBEsol by 0.53 eV), and by 0.5 at most. That met our own marks. The scale of In is set in a metallic crystal, and carries over to other materials less well. On such scales r²SCAN's binding energies of gases were off from measurements by -0.1 to +0.1 eV for Sn, -1.2 to -0.3 eV for Ti, -1.1 to -0.3 eV for Cr, +0.3 to +0.4 eV for Fe and +0.2 to +0.9 eV for Co (at most 0.3%), and no other element was tested. A distance between such a line and another element's has that error too, and shifts between like compounds should be surer. On the molecules by which we chose the PAW files, r²SCAN's shifts differed on average from those of all-electron PySCF, whose whole core relaxes, by 0.03 eV for O (2%; 8 molecules; 0.05 eV in the final-state part alone), 0.05 eV for C (1%; 10 molecules; 0.03 eV in the final-state part alone) and 0.04 eV for In (2%; 3 molecules; 0.08 eV in the final-state part alone). In tests on a few insulators and semiconductors, a line moved by 0.03 eV on average and 0.16 at most with the holes twice as far apart, at the same coverage (21 holes, in PBEsol); by 0.03 eV on average and 0.10 at most with a thicker slab (9 holes, in PBEsol); by 0.01 eV on average and 0.08 at most with a finer k-mesh (15 holes, in PBEsol); by 0.03 eV on average and 0.13 at most with a cutoff of 600 eV and exact projectors (9 holes, in r²SCAN). Between our thin slabs of one compound, the distance of the substrate's own lines from each other varies by up to about 0.4 eV (0.7 in SrTiO₃). No shift of a surface species from a free molecule was checked against measurements, and such a one also has the error of the face's vacuum level. The lines are for this coverage, and include the field of the species in the other cells. In three PBEsol tests outside metals, a quarter of the coverage moved a line by 0.14 to 0.37 eV, or 14 to 27% of the species' change to the vacuum level. A line also depends on its structure: bonds 0.02 Å shorter moved one molecule's Hf 4f by 0.22 eV.", "substrate": {"about": "Its own lines are of a hole on one atom near the clean slab's middle, which is only 4 Å under its outermost atoms, moved by their initial-state shifts to the mean of that element's atoms there.", "binding_energy_eV": {"In 3d5/2": {"r²SCAN": 448.24, "HSE06": 448.26, "PBEsol": 448.19}, "O 1s": {"r²SCAN": 533.87, "HSE06": 533.83, "PBEsol": 534.06}}, "standard_deviation_of_those_atoms'_levels_in_r²SCAN_eV": {"In": 0.26, "O": 0.22}, "electronic_permittivity_in_the_slab's_middle_in_r²SCAN": 4.3, "change_of_the_vacuum_level_from_the_clean_face's_in_r²SCAN_eV": 0.04}, "lines": [{"line": "O 1s", "atom": "O1", "which_is": "O in C2H3O2, bonded to C, and to In of the surface", "atoms_like_it_with_itself": 2, "bond_lengths_ang": {"C": [1.25], "surface In": [2.2]}, "height_over_the_clean_face's_outermost_heavy_atom_ang": 0.6, "binding_energy_eV": {"r²SCAN": 536.15, "HSE06": 536.1, "PBEsol": 536.18}, "shifts": [{"from": "the substrate's own line", "eV": {"r²SCAN": 2.28, "HSE06": 2.27, "PBEsol": 2.12}, "initial-state_part_in_r²SCAN_eV": 0.87, "final-state_part_in_r²SCAN_eV": 1.41}, {"from": "free AcOH's O bonded to C", "eV": {"r²SCAN": -2.04, "HSE06": -2.1, "PBEsol": -2.08}, "initial-state_part_in_r²SCAN_eV": -0.19, "final-state_part_in_r²SCAN_eV": -1.85}], "in_r²SCAN": {"bader_charge_without_and_with_the_hole_e": [-1.25, -0.73], "species'_gain_of_bader_electrons_with_the_hole": 0.19, "range_of_the_like_atoms'_initial-state_shifts_from_this_one_eV": [0.0, 0.06], "correction_for_the_hole's_images_already_included_eV": 1.96}}, {"line": "C 1s", "atom": "C2", "which_is": "C in C2H3O2, bonded to 2 O and C", "atoms_like_it_with_itself": 1, "bond_lengths_ang": {"O": [1.25, 1.27], "C": [1.51]}, "height_over_the_clean_face's_outermost_heavy_atom_ang": 1.2, "doubt": "Its energy was slow to settle, probably as electrons drifted into a level that the hole pulls down. So every functional's value may include some or all of that transfer, and a measured line may be split, or lie higher. ", "binding_energy_eV": {"r²SCAN": 293.0, "HSE06": 293.28, "PBEsol": 292.84}, "shifts": [{"from": "free AcOH's C bonded to 2 O and C", "eV": {"r²SCAN": -2.26, "HSE06": -2.2, "PBEsol": -2.33}, "initial-state_part_in_r²SCAN_eV": -0.4, "final-state_part_in_r²SCAN_eV": -1.86}], "in_r²SCAN": {"bader_charge_without_and_with_the_hole_e": [1.69, 0.48], "species'_gain_of_bader_electrons_with_the_hole": 0.28, "correction_for_the_hole's_images_already_included_eV": 1.98}}, {"line": "C 1s", "atom": "C3", "which_is": "C in C2H3O2, bonded to 3 H and C", "atoms_like_it_with_itself": 1, "bond_lengths_ang": {"H": [1.09, 1.09, 1.09], "C": [1.51]}, "height_over_the_clean_face's_outermost_heavy_atom_ang": 2.7, "binding_energy_eV": {"r²SCAN": 289.86, "HSE06": 289.9, "PBEsol": 289.82}, "shifts": [{"from": "free AcOH's C bonded to 3 H and C", "eV": {"r²SCAN": -1.72, "HSE06": -1.71, "PBEsol": -1.74}, "initial-state_part_in_r²SCAN_eV": -0.58, "final-state_part_in_r²SCAN_eV": -1.14}], "in_r²SCAN": {"bader_charge_without_and_with_the_hole_e": [-0.03, -1.09], "species'_gain_of_bader_electrons_with_the_hole": 0.14, "correction_for_the_hole's_images_already_included_eV": 2.22}}, {"line": "In 3d5/2", "atom": "In4", "which_is": "surface In bonded to 5 O, and to O of the species", "atoms_like_it_with_itself": 2, "bond_lengths_ang": {"O": [2.12, 2.15, 2.2, 2.21, 2.32], "species O": [2.2]}, "height_over_the_clean_face's_outermost_heavy_atom_ang": -1.4, "binding_energy_eV": {"r²SCAN": 448.36, "HSE06": 448.37, "PBEsol": 448.31}, "shifts": [{"from": "the substrate's own line", "eV": {"r²SCAN": 0.12, "HSE06": 0.12, "PBEsol": 0.12}, "initial-state_part_in_r²SCAN_eV": -0.01, "final-state_part_in_r²SCAN_eV": 0.13}], "in_r²SCAN": {"bader_charge_without_and_with_the_hole_e": [1.97, 2.41], "range_of_the_like_atoms'_initial-state_shifts_from_this_one_eV": [0.0, 0.21], "correction_for_the_hole's_images_already_included_eV": 1.73}}], "agreement_of_the_functionals": {"shifts_whose_sign_they_agree_on": 5, "shifts_whose_sign_they_disagree_on": 0, "their_mean_span": "0.08 eV, or 5% of the shifts' mean size"}, "clean_face's_top_atoms'_binding_energies_in_r²SCAN_eV": ["O bonded to H and 2 In, 0.0 Å deep: 535.39", "In bonded to 6 O, 1.2 Å deep: 448.66", "O bonded to H and 3 In, 0.3 Å deep: 536.43", "O bonded to 3 In, 0.8 Å deep: 533.67", "In bonded to 5 O, 1.3 Å deep: 448.44", "O bonded to 4 In, 2.2 Å deep: 533.57", "O bonded to 4 In, 1.9 Å deep: 534.00", "In bonded to 5 O, 1.7 Å deep: 448.78"], "structure": {"about": "In Å, with z along the outward normal. The atoms with lines are numbered, and the rest of the species and the slab's nearest atoms follow.", "cell_ang": [[14.324, 0.0, 0.0], [-7.162, 12.405, 0.0], [0.0, 0.0, 23.0]], "atoms": ["O1 0.00 0.00 0.00", "C2 1.11 -0.16 0.57", "C3 1.09 -0.47 2.05", "In4 -0.78 0.46 -2.00", "O 2.25 -0.08 0.03", "H 1.75 -1.31 2.25", "H 0.08 -0.67 2.39", "H 1.49 0.39 2.58", "O -2.67 -0.40 -1.58", "O 1.12 1.17 -2.72", "In 2.98 0.61 -1.92", "O -0.95 2.59 -1.47", "O -1.10 0.47 -4.19", "O -0.44 -1.78 -2.50", "H 4.63 -0.62 -0.05", "O 4.76 -0.57 -1.00", "O 2.80 -1.33 -2.85", "O 2.94 2.71 -1.37", "In -2.59 -2.32 -2.39", "In 0.80 1.59 -4.79", "In 0.99 3.36 -1.86", "In -0.54 -1.51 -4.87"]}, "run_times": ["the ground state of a slab in VASP, in PBEsol and then r²SCAN and then HSE06, with its answer to a field (143 atoms): 4,102 s on 16 vCPUs (AMD EPYC).", "a core hole of a slab in VASP, in PBEsol and then r²SCAN and then HSE06, 4 runs (143 atoms): 2,407 to 3,484 s each on 16 vCPUs (AMD EPYC, Intel Xeon)."]}